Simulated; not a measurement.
{"formula": "La2Co3Si", "space_group": "R-3m", "property": "optical response and colour of a metal", "method": {"name": "r²SCAN", "program": "dft", "known_error": "In our tests on 21 metals, its reflectance near 633 nm missed the measured one by 4 percentage points in the median, but by 19 to 28 in copper, TiN and AuAl₂, and in an earlier test by 38 in VN."}, "notes": ["The spectrum is that of independent particles, without local fields or spin–orbit coupling. The free electrons' damping isn't calculated, but taken as 0.1 eV. The transitions between bands are smeared by 0.1 eV, and their lifetimes, which would smooth peaks and dips, are left out.", "A reflectance is a flat surface's at normal incidence, and the colour is that of its mirror reflection in daylight. They and ε are means over polarisations. The film is free-standing and has that mean ε, and the sunlight is AM1.5G. The sphere is far smaller than the wavelength, and a value for a range is a mean over photon energy.", "The lowest plasmon is taken as the first energy at which ε₁ rises through zero with an ε₂ under 2, or under 5 if that zero is sharp. The strongest peak of energy loss can lie far higher. Over 8 eV ε₁ often grazes zero, so the plasmon can be many eV wide, and another zero could have counted. Its energy hasn't been tested against measurement.", "The remaining notes are on the crystal's structure and ground state.", "r²SCAN puts the magnetic metals Cr, Fe and Co too low in energy beside many of their compounds, so one that has been made can seem unstable, most of all where that element is among its competing phases."], "caution": "Some of these results are doubtful; see the notes after them.", "values": {"unscreened_plasma_energy_of_free_electrons_eV": 3.95, "least_unscreened_plasma_energy_over_polarisations_eV": 3.54, "polarisation_of_plasmon_and_onset": "along c", "lowest_plasmon_eV": 14.35, "interband_onset_eV": null, "reflectance_percent": {"450 nm": 53, "550 nm": 57, "633 nm": 57, "650 nm": 56}, "permittivity_at_633_nm": {"ε1": 2.3, "ε2": 27}, "interband_ε2": {"0.5 eV": 44, "0.75 eV": 38, "1 eV": 38, "1.25 eV": 37, "1.5 eV": 30, "2 eV": 27, "3 eV": 17, "5 eV": 9.9}, "colour_CIELAB": {"L*": 80, "a*": -1, "b*": 4, "C*": 4}, "sunlight_absorbed_by_an_opaque_piece_percent": 42, "daylight_through_a_10_nm_film_percent": 18, "width_of_hyperbolic_range_eV": 0.0, "absorption_of_a_small_sphere_in_water_um2_per_um3": {"400 to 700 nm": 12, "700 to 1350 nm": 4.3}, "mean_interband_ε2_from_800_to_2500_nm": 37}, "structure": {"cell": {"a": 5.521, "c": 11.305}, "sites": [["La", "6c", 0, 0, 0.3629], ["Co", "9d", 0.5, 0, 0.5], ["Si", "3a", 0, 0, 0]], "relaxed_in": "r²SCAN", "starting_structure": "a guess, made by putting other elements into a known structure and scaling its cell"}, "ground_state": {"method": "r²SCAN", "program": "dft", "energy_above_hull_meV_per_atom": 223, "magnetic_order": "ferrimagnetic", "kind_of_order_is_decided_in_this_method": false}, "notes_on_the_results": {"notes": ["The free electrons' plasma energy is 3.95 eV (3.6 across c and 4.6 along c). The plasmon is given for light polarised along c, where the crystal conducts best. That polarisation's ε₁ first rises through zero at 0.80 eV, but with an ε₂ of 46 that is too damped to count as a plasmon. The lowest zero that is sharp, or has little loss, is the plasmon at 14.35 eV.", "For light polarised along c, the ε₂ of the transitions between bands is already over 1 at 0.3 eV, the lowest energy that is looked at, so no onset is given. A clear window, in which it stays under 1 just above the plasmon, is looked for only where the plasmon lies under 5 eV.", "At 633 nm, by axis, ε is 4.1 + 23i across c and −1.3 + 34i along c. Depending on the polarisation, it reflects 54% across c and 62% along c, a contrast of 9 points by the unrounded values.", "The absorption of a small sphere of it in water has no strong, clear peak between 0.5 and 5 eV, but rises to 53 μm² per μm³ by 5 eV. The sphere's plasmon needs ε₁ near −3.5 and a small ε₂.", "From 1.80 eV to 2.97 eV, ε₁ is negative for one polarisation and positive for another, and that is the widest of several such stretches. But to count as hyperbolic it has to be larger in size than ε₂ in both, and no such range is 0.05 eV wide. Within that stretch it comes nearest at 2.10 eV, where ε is 2.6 + 23i across c and −3.8 + 32i along c.", "These are the figures of the magnetic order that is given, and can change much with that order. The plasma energy and colour can be far off if the moments are false. Its magnetic order, with its orbitals, has less symmetry than the structure, and so adds to any difference between polarisations. Domains, or warmth, would average that part out. r²SCAN misplaces the f levels of La, so the transitions from or to them are unreliable.", "The remaining notes are on the crystal's structure and ground state.", "DFT often gives a metal weak moments that the real one lacks, so this one's may not be real.", "In its magnetic order, a distortion strains the crystal by up to 1.0%, which is averaged out in the structure that is given."]}, "run_times": {"this_property": ["r²SCAN single point with independent-particle optics (6 atoms, 10×10×10 k-mesh, 110 bands, k·p interpolation between the k-points, spin-polarised): 89 s on 16 vCPUs (AMD EPYC)."]}}